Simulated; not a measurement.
{"formula": "Zr4MoC5", "space_group": "R-3m", "property": "Bader charges", "method": {"name": "r²SCAN, with Bader's analysis of the density", "program": "our DFT code", "known_error": "In our tests on over 100 crystals, our DFT code's and VASP's mean charges of an element differed by 0.01 e in the median, and by about 0.3 e at most, in perchlorates, where our DFT code's match a calculation with all the electrons."}, "notes": ["Sites are numbered by element in the order of the structure's list, and are given only where an element's atoms differ by 0.05 e or more.", "A Bader charge is not an oxidation state: in a salt it's usually smaller, and in an alloy it also counts how the atoms share the space.", "Our own script averages the atoms' charges, and gives any maximum of the density on a bond between two like atoms of a non-metal or metalloid to those atoms.", "Electrons between the atoms, as in an electride, count as an atom's unless the density has a maximum there."], "values": {"mean_charges_e": {"Zr": 2.0, "Mo": 1.46, "C": -1.89}, "charges_of_unlike_sites_e": {"C1": -2.01, "C2": -2.02, "C3": -1.71}, "mean_basin_volumes_Å3": {"Zr": 11.3, "Mo": 12.1, "C": 13.4}}, "structure": {"cell": {"a": 3.277, "c": 40.106}, "sites": [["Zr", "6c", 0, 0, 0.2008], ["Zr", "6c", 0, 0, 0.3974], ["Mo", "3a", 0, 0, 0], ["C", "3b", 0, 0, 0.5], ["C", "6c", 0, 0, 0.0981], ["C", "6c", 0, 0, 0.3036]], "relaxed_in": "r²SCAN", "starting_structure": "a calculated one from the Materials Project"}, "ground_state": {"method": "r²SCAN", "program": "our DFT code", "energy_above_hull_meV_per_atom": 53, "magnetic_order": "none"}, "run_times": {"this_property": ["Our DFT code, r²SCAN single point with Bader charges (10 atoms, 675 k-points): 14 s on 4 vCPUs (AMD EPYC)."]}}